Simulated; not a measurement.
{"formula": "C16H20N2O2", "space_group": "P1", "property": "effective masses", "method": {"name": "r²SCAN+rVV10 without spin–orbit coupling or phonons, as the bare bands' conductivity masses, averaged over each edge's carriers at 300 K", "program": "The DFT code and BoltzTraP2 26.3.1"}, "notes": ["A carrier's mass is the harmonic mean over directions.", "The distance to the next band is the least at one k-point, among the states within 0.1 eV of the edge.", "A density-of-states mass gives the effective density of states at 300 K, and can lie under the conductivity mass where a band isn't parabolic.", "Values are capped at 50 mₑ. A heavier mass is only rough, and the interpolation's noise can make it far too light.", "Coordinates of k are in the reciprocal axes of the conventional cell.", "The remaining notes are on the crystal's structure and ground state.", "In a crystal of molecules, the gap in r²SCAN+rVV10 was typically 35 to 45% narrower than by G₀W₀ in our tests."], "values": {"electron_mass_mₑ": 10, "electron_masses_by_direction_mₑ": {"at 2° from [110]": 4.1, "at 8° from [101]": 29, "at 20° from [1−10]": "over 50"}, "electron_density_of_states_mass_mₑ": 9.6, "effective_density_of_conduction_states_at_300_K_per_cm3": 7.5e+20, "conduction_bottom_at": "zone-boundary point k = (0, 0, 0.5)", "distance_to_the_next_conduction_band_eV": 0.01, "hole_mass_mₑ": 20, "hole_masses_by_direction_mₑ": {"at 2° from [1−10]": 8.6, "at 4° from [110]": 36, "at 5° from the normal to the ab plane": "over 50"}, "hole_density_of_states_mass_mₑ": 9.7, "effective_density_of_valence_states_at_300_K_per_cm3": 7.5e+20, "valence_top_at": "zone-boundary point k = (−0.5, 0.5, 0.5)", "distance_to_the_next_valence_band_eV": 0.05}, "structure": {"cell": {"a": 7.316, "b": 7.354, "c": 13.308, "alpha": 89.7, "beta": 100.35, "gamma": 109.8}, "sites": [["C", "1a", 0, 0, 0], ["C", "1a", 0.0046, 0.449, 0.68], ["C", "1a", 0.0219, 0.2309, 0.541], ["C", "1a", 0.0276, 0.6121, 0.6065], ["C", "1a", 0.0311, 0.0288, 0.8901], ["C", "1a", 0.0598, 0.8339, 0.2683], ["C", "1a", 0.1022, 0.3077, 0.6519], ["C", "1a", 0.159, 0.9159, 0.8636], ["C", "1a", 0.1839, 0.427, 0.413], ["C", "1a", 0.2097, 0.5976, 0.3463], ["C", "1a", 0.253, 0.2177, 0.1323], ["C", "1a", 0.3181, 0.9501, 0.0498], ["C", "1a", 0.3548, 0.9718, 0.9396], ["C", "1a", 0.4228, 0.7431, 0.3768], ["C", "1a", 0.4324, 0.9972, 0.5055], ["C", "1a", 0.4562, 0.276, 0.1994], ["C", "1a", 0.4703, 0.8293, 0.4842], ["C", "1a", 0.4742, 0.0763, 0.6053], ["C", "1a", 0.4832, 0.5137, 0.9823], ["C", "1a", 0.5071, 0.51, 0.8813], ["C", "1a", 0.5101, 0.9941, 0.1262], ["C", "1a", 0.5514, 0.742, 0.5655], ["C", "1a", 0.5562, 0.9893, 0.6856], ["C", "1a", 0.5869, 0.4744, 0.1693], ["C", "1a", 0.5949, 0.8218, 0.665], ["C", "1a", 0.6159, 0.4726, 0.0606], ["C", "1a", 0.6635, 0.4631, 0.8566], ["C", "1a", 0.7338, 0.1677, 0.2771], ["C", "1a", 0.7726, 0.4263, 0.0352], ["C", "1a", 0.7959, 0.4209, 0.9338], ["C", "1a", 0.9529, 0.5278, 0.4955], ["C", "1a", 0.9618, 0.6846, 0.4203], ["H", "1a", 0.0662, 0.5098, 0.7586], ["H", "1a", 0.0762, 0.1864, 0.7016], ["H", "1a", 0.1044, 0.1835, 0.8816], ["H", "1a", 0.0938, 0.1364, 0.5162], ["H", "1a", 0.0778, 0.7607, 0.8661], ["H", "1a", 0.1121, 0.7939, 0.2031], ["H", "1a", 0.1537, 0.9802, 0.2988], ["H", "1a", 0.1832, 0.7036, 0.6151], ["H", "1a", 0.1872, 0.9405, 0.7858], ["H", "1a", 0.1939, 0.5365, 0.2689], ["H", "1a", 0.2626, 0.3815, 0.6619], ["H", "1a", 0.2357, 0.796, 0.0574], ["H", "1a", 0.362, 0.5508, 1.0018], ["H", "1a", 0.3709, 0.0697, 0.4444], ["H", "1a", 0.4043, 0.545, 0.8216], ["H", "1a", 0.441, 0.8814, 0.9267], ["H", "1a", 0.4441, 0.1224, 0.932], ["H", "1a", 0.4317, 0.2966, 0.2768], ["H", "1a", 0.4405, 0.857, 0.3226], ["H", "1a", 0.4434, 0.2072, 0.6195], ["H", "1a", 0.5244, 0.668, 0.367], ["H", "1a", 0.5176, 0.5803, 0.1815], ["H", "1a", 0.5828, 0.6123, 0.5494], ["H", "1a", 0.5903, 0.0519, 0.7633], ["H", "1a", 0.6602, 0.7536, 0.727], ["H", "1a", 0.682, 0.4595, 0.7776], ["H", "1a", 0.7291, 0.5162, 0.2219], ["H", "1a", 0.7252, 0.2526, 0.3417], ["H", "1a", 0.747, 0.0312, 0.3031], ["H", "1a", 0.794, 0.4433, 0.4872], ["H", "1a", 0.8655, 0.2456, 0.2458], ["H", "1a", 0.8788, 0.3944, 0.0941], ["H", "1a", 0.847, 0.3684, 0.6765], ["H", "1a", 0.8629, 0.149, 0.5299], ["H", "1a", 0.9184, 0.3839, 0.9157], ["H", "1a", 0.8876, 0.9832, 0.8384], ["H", "1a", 0.9165, 0.0844, 0.0234], ["H", "1a", 0.9205, 0.8472, 0.01], ["H", "1a", 0.9098, 0.8345, 0.2433], ["H", "1a", 0.9443, 0.7043, 0.6211], ["O", "1a", 0.1513, 0.3197, 0.1382], ["O", "1a", 0.2856, 0.3249, 0.4074], ["O", "1a", 0.6152, 0.8963, 0.1206], ["O", "1a", 0.8678, 0.7929, 0.4272], ["N", "1a", 0.0509, 0.3933, 0.4746], ["N", "1a", 0.0626, 0.6909, 0.3442], ["N", "1a", 0.1924, 0.0582, 0.069], ["N", "1a", 0.5529, 0.1322, 0.2013]], "relaxed_in": "r²SCAN+rVV10", "starting_structure": "a measured one from the Crystallography Open Database"}, "ground_state": {"method": "r²SCAN+rVV10", "program": "dft", "energy_above_hull_meV_per_atom": 133, "magnetic_order": "none"}, "notes_on_the_results": {"notes": ["Electrons, whose edge lies at the zone-boundary point k = (0, 0, 0.5): 4.11 mₑ at 2° from [110], 29.1 at 8° from [101] and 88 at 20° from [1−10], with a harmonic mean of 10.4. Their density-of-states mass, with all bands and valleys, is 9.63 mₑ. At the edge's own wavevector, the next band lies 0.08 eV higher. Among the states within 0.1 eV of the edge, that vertical distance falls to about 0.01 eV.", "Holes, whose edge lies at the zone-boundary point k = (−0.5, 0.5, 0.5): 8.61 mₑ at 2° from [1−10], 35.7 at 4° from [110] and 120 at 5° from the normal to the ab plane, with a harmonic mean of 19.7. Their density-of-states mass, with all bands and valleys, is 9.67 mₑ. At the edge's own wavevector, the next band lies 0.07 eV lower. Among the states within 0.1 eV of the edge, that vertical distance falls to about 0.05 eV."], "on_the_method": {"known_error": "We have no test on crystals of molecules or on bands as narrow as its electrons' and holes', whose masses depend strongly on the functional, and whose real carriers often hop as small polarons."}}, "run_times": {"this_property": ["r²SCAN+rVV10 single point with band energies, 4 runs (80 atoms, 18 k-points): from 60 s (bands at 51 k-points) to 4.3 min (bands at 320 k-points) on 16 vCPUs, summing to 9.3 min.", "BoltzTraP2, band interpolation and Boltzmann transport (80 atoms, 10 bands, 232 irreducible k-points): 4 s on 4 vCPUs (AMD EPYC).", "Together these used 2.5 vCPU-hours."]}}